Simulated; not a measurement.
{"formula": "BiCl3", "space_group": "P-31m", "property": "electric field gradients and quadrupole couplings", "method": {"name": "r²SCAN+rVV10", "program": "dft", "known_error": "In our tests on 74 crystals, 83 quadrupole couplings of various elements lay typically 10% from the measured ones, and within 25% four times in five, though small ones can be far off."}, "notes": ["The gradients are for atoms at rest. Vzz is the tensor's principal value of largest size. A coupling is the size of eQVzz/h, for the isotope's tabulated quadrupole moment Q (Stone, IAEA, INDC(NDS)-0833, 2021, and for Bi arXiv:2503.19488). The gradients are calculated with harder PAW data than usual, which can change the gradients at elements other than Bi by about a tenth.", "Spin–orbit coupling is left out, which can move the gradients at and beside Bi. In our tests it moved some heavy elements' by next to nothing, and Bi's in Bi₂Se₃ by over half.", "The remaining notes are on the crystal's structure and ground state.", "Without spin–orbit coupling, the gap in r²SCAN+rVV10 of a compound of Pb, Bi or Po can be far wider than the real one, as it is in PbTe and Bi₂Te₃.", "With spin–orbit coupling a gap in r²SCAN+rVV10 is usually too narrow, so it needn't be nearer the real one than the gap without."], "caution": "The crystal's structure or ground state is in some doubt; see the notes after the results.", "values": {"sites": {"Bi": {"Vzz_1e21_V_per_m2": 4.76, "asymmetry": 0.0, "Vzz_axis": "along c", "isotope": "209Bi", "quadrupole_coupling_size_MHz": 48.5, "highest_NQR_line_MHz": 8.09}, "Cl": {"Vzz_1e21_V_per_m2": -10.4, "asymmetry": 0.17, "isotope": "35Cl", "quadrupole_coupling_size_MHz": 20.6, "highest_NQR_line_MHz": 10.3}}}, "structure": {"cell": {"a": 6.895, "c": 6.009}, "sites": [["Bi", "2c", "1/3", "2/3", 0], ["Cl", "6k", 0.3447, 0, 0.2541]], "relaxed_in": "r²SCAN+rVV10", "starting_structure": "a calculated one from the Open Quantum Materials Database"}, "ground_state": {"method": "r²SCAN+rVV10", "program": "dft", "energy_above_hull_meV_per_atom": 33, "magnetic_order": "none"}, "notes_on_the_results": {"notes": ["By Löwdin's projections, Bi's p orbital along the axis of Vzz holds 0.59 electrons, and the two across it 0.61 each on average. These counts move charge from anions to cations, so they compare only between sites with like neighbours, and to about 0.03 electron. In our tests an imbalance of under 0.2 electron followed the gradient poorly.", "The remaining notes are on the crystal's structure and ground state.", "The crystal lies 33 meV per atom above another structure of this formula, one from our own calculations in space group Cmc2_1.", "Another structure of this formula, one from the Materials Project in space group Pnma, lies 23 meV per atom below the crystal."]}, "run_times": {"this_property": ["r²SCAN+rVV10 single point with electric field gradients (8 atoms, 150 k-points, 800 eV cutoff): 33 s on 4 vCPUs (Intel Xeon).", "r²SCAN+rVV10 single point (8 atoms, 150 k-points): 18 s on 4 vCPUs (Intel Xeon).", "Together these used 3.4 vCPU-minutes."]}}